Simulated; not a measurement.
{"reaction": "Ti(NMe2)3(dmp) → Ti(NMe2)3 + dmp", "what": "Loss of dmp from tris(dimethylamido)(3-dimethylaminopropyl)titanium as a radical, in the gas", "ligands": {"NMe2": "dimethylamido", "dmp": "3-dimethylaminopropyl"}, "about": "Each species is calculated as one uncharged molecule in vacuum, in its lowest form found, whatever its form in a real solid, liquid or vapour. Molecules are chosen to fill series, and some have never been made.", "series": ["Loss of dmp from M(NMe2)3(dmp) as a radical, in the gas", "Loss of X from Ti(NMe2)3X as a radical, in the gas"], "method": {"program": "The DFT code, in Gaussian basis sets, with all electrons and scalar relativity (X2C).", "structures": "Shapes, conformers and spins were searched with the learned potential OrbMol-v2. The lowest few of each spin were then relaxed in PBE0-D3(BJ), which also gave the harmonic vibrations. That used x2c-TZVPPall on C and H, and the energies' basis on other atoms.", "energies": "Single points on those structures, each with a search for lower electronic states, in x2c-TZVPPall (quadruple zeta from K on) with added diffuse functions, and with no counterpoise correction. Open shells are unrestricted, and so is a singlet where that lowers it. Each species has the spin that is lowest in ωB97M-V, which is the main method. ωB97M(2) is a double hybrid. Its second-order term can fail badly for a partly filled d shell, above all in the first row.", "CCSD(T)": "On restricted Hartree–Fock orbitals, in x2c-TZVPPall, plus MP2's change on going to x2c-QZVPPall with added diffuse functions. Hf to Hg instead have cc-pwCVTZ-PP and cc-pwCVQZ-PP, with core potentials. The valence is correlated, with any shells just under it, and the rest is frozen. It isn't extrapolated to a complete basis.", "thermal_terms": "An ideal gas at 1 bar, of rigid rotors with PBE0-D3(BJ)'s unscaled harmonic vibrations. The entropy of modes under about 100 cm⁻¹ is damped by Grimme's formula. Only one conformer counts, so entropies and free energies of floppy molecules are rough. All the methods share these terms, and the spin–orbit shift.", "charges_and_bond_orders": "Intrinsic charges and spin populations come from the DFT code's own form of intrinsic atomic orbitals, and bond orders are Wiberg–Mayer indices in similar orbitals.", "spin_orbit_coupling": "Only degenerate radicals' first-order lowering is counted, from their PBE0 orbitals, or for a free atom from the DFT code's built-in PBE atom."}, "check_against_measurements": "This reaction counts as unchecked, as the check had too few cases like it. On 30 measured transition metals' bond enthalpies (nearly all to F, Cl or methyl, and none of them to Zr or Hf), ωB97M-V is off by a mean of 18 kJ/mol (4.8%), and passes the marks that were set beforehand.", "check_of_the_search": "Of 139 random reactions that were searched again, with 2.5 times the effort and other random starts, 0 of 263 species and 2 of 32 saddles came out over 4 kJ/mol lower. The largest fall in a barrier was 41 kJ/mol (13%). The reaction enthalpies moved by a mean of 0.1 kJ/mol (0.04%). That leaves out 1 whose repeat hadn't ended.", "doubts": ["Some of these results are doubtful; see the notes after them."], "products_less_reactants": {"enthalpy_at_298_K_kJ_per_mol": {"ωB97M-V": 267.8, "PBE0-D3(BJ)": 261.6, "r²SCAN-D4": 265.6, "ωB97M(2)": 290.3, "CCSD(T)": 297.7}, "agreement": "The 5 values agree on its sign. They span 36 kJ/mol, or 13% of ωB97M-V's.", "its_parts_kJ_per_mol": {"ωB97M-V electronic energy": 279.1, "spin–orbit shift": 0.0, "PBE0-D3(BJ) zero-point energy": -16.4, "heating to 298 K": 5.1}, "PBE0-D3(BJ)_entropy_at_298_K_J_per_mol_K": 241, "ωB97M-V_Gibbs_energy_at_1_bar_kJ_per_mol": {"298 K": 196, "500 K": 148, "700 K": 101}, "D3(BJ)_dispersion's_part_of_PBE0's_value_kJ_per_mol": 47.5}, "the_broken_bond_in_PBE0-D3(BJ)": {"ligand": "dmp", "binds": "by 2 of its 2 possible donor atoms", "distances_Å": {"Ti–C": 2.134, "Ti–N": 2.515}, "sum_of_those_bonds'_orders": 0.97, "ligand's_intrinsic_charge_e": -0.3, "ligand's_Bader_charge_e": -0.48, "electronic_energy_to_part_the_unrelaxed_fragments_kJ_per_mol": 375, "their_relaxation_afterwards_kJ_per_mol": {"the rest": -55, "the ligand": -46}}, "ceilings_on_the_rate": {"method": "A rough ceiling, as no path was searched: the equilibrium constant, times the rate at which the two products would rejoin if every collision of hard spheres 5 Å across did so, and at most kT/h. A barrier to rejoining, a change of spin or the need to line up makes the real rate lower, perhaps by powers of ten. It's the forward rate alone, in the high-pressure limit, so a small molecule at a reactor's pressure can be far slower, and a surface far faster. The rates aren't checked against measurements, and an error of 10 kJ/mol changes one 8-fold at 300 °C. The methods share their entropies, whose error can be tenfold too, and isn't in the spread.", "200 °C": {"log10_of_the_rate_per_s": {"ωB97M-V": -7.3, "PBE0-D3(BJ)": -6.6, "r²SCAN-D4": -7.1, "ωB97M(2)": -9.8, "CCSD(T)": -10.6}, "spread_across_methods_in_powers_of_ten": 4.0, "in_ωB97M-V": {"set_by": "the products' parting", "ΔH_kJ_per_mol": 267, "log10_of_the_prefactor_of_exp(−ΔH/RT)_per_s": 22.2}}, "300 °C": {"log10_of_the_rate_per_s": {"ωB97M-V": -2.2, "PBE0-D3(BJ)": -1.7, "r²SCAN-D4": -2.0, "ωB97M(2)": -4.3, "CCSD(T)": -4.9}, "spread_across_methods_in_powers_of_ten": 3.3, "in_ωB97M-V": {"set_by": "the products' parting", "ΔH_kJ_per_mol": 266, "log10_of_the_prefactor_of_exp(−ΔH/RT)_per_s": 22.0}}, "400 °C": {"log10_of_the_rate_per_s": {"ωB97M-V": 1.3, "PBE0-D3(BJ)": 1.8, "r²SCAN-D4": 1.5, "ωB97M(2)": -0.4, "CCSD(T)": -1.0}, "spread_across_methods_in_powers_of_ten": 2.8, "in_ωB97M-V": {"set_by": "the products' parting", "ΔH_kJ_per_mol": 265, "log10_of_the_prefactor_of_exp(−ΔH/RT)_per_s": 21.9}}}, "species": [{"species": "Ti(NMe2)3(dmp)", "name": "tris(dimethylamido)(3-dimethylaminopropyl)titanium", "formula": "C11H30N4Ti", "spin": "singlet", "starts_relaxed": {"by the learned potential": 32, "by DFT, until clearly higher": 1}, "in_PBE0-D3(BJ)": {"bonds_to_the_centre": [{"ligand": "NMe2", "count": 2, "distances_Å": {"Ti–N": 1.926}, "bond_order": 0.93, "relaxed_force_constant_N_per_m": 264, "ligand's_intrinsic_charge_e": -0.33}, {"ligand": "NMe2", "count": 1, "distances_Å": {"Ti–N": 1.907}, "bond_order": 0.98, "relaxed_force_constant_N_per_m": 277, "ligand's_intrinsic_charge_e": -0.32}, {"ligand": "dmp", "count": 1, "binds": "by 2 of its 2 possible donor atoms", "distances_Å": {"Ti–C": 2.134, "Ti–N": 2.515}, "sum_of_those_bonds'_orders": 0.97, "ligand's_intrinsic_charge_e": -0.3}], "angles_degrees": {"C–Ti–N": [75, 92, 117, 121], "N–Ti–N": [88, 89, 97, 99, 119, 167]}, "centre's_charge_e": {"intrinsic": 1.3, "Bader": 2.07}, "dipole_moment_D": 2.56, "highest_filled_level_eV": -5.22, "orbital_gap_eV": 4.9, "zero_point_energy_kJ_per_mol": 1083.9, "entropy_at_298_K_J_per_mol_K": 646, "strongest_harmonic_infrared_bands_[cm⁻¹,km/mol]": [[986, 352], [2944, 187], [2954, 527], [2978, 275], [2989, 311]], "atoms_Å": "Ti 0.000 0.000 0.000; C 0.879 -2.129 -1.961; N 1.100 -1.391 -0.751; C 2.457 -1.546 -0.298; H 1.149 -3.189 -1.834; H 1.485 -1.751 -2.802; H -0.168 -2.088 -2.257; H 3.184 -1.122 -1.010; H 2.717 -2.607 -0.168; H 2.610 -1.047 0.662; C 0.008 -1.785 2.282; N 0.288 -0.443 1.847; C 1.148 0.244 2.768; H 0.932 -2.354 2.468; H -0.579 -1.798 3.213; H -0.556 -2.331 1.524; H 1.436 1.226 2.387; H 0.673 0.394 3.750; H 2.078 -0.318 2.952; C -1.862 -0.041 -2.185; N -1.655 -0.461 -0.827; C -2.710 -1.297 -0.334; H -1.012 0.548 -2.544; H -1.975 -0.898 -2.867; H -2.765 0.578 -2.297; H -2.818 -2.218 -0.927; H -2.524 -1.587 0.702; H -3.684 -0.784 -0.361; C 1.246 1.524 -0.826; C 0.771 2.963 -0.713; C 0.035 3.169 0.596; N -1.026 2.169 0.752; C -2.139 2.484 -0.136; C -1.531 2.153 2.117; H 2.132 1.371 -0.188; H 1.571 1.281 -1.841; H 1.589 3.691 -0.765; H 0.110 3.211 -1.549; H -0.380 4.185 0.684; H 0.734 3.036 1.426; H -2.556 3.473 0.102; H -1.817 2.484 -1.174; H -2.918 1.732 -0.024; H -2.259 1.348 2.227; H -2.018 3.106 2.372; H -0.720 1.975 2.818"}}, {"species": "Ti(NMe2)3", "name": "tris(dimethylamido)titanium", "formula": "C6H18N3Ti", "spin": "doublet", "⟨S²⟩_in_ωB97M-V": 0.754, "starts_relaxed": {"by the learned potential": 32, "by DFT, until clearly higher": 1}, "in_PBE0-D3(BJ)": {"bonds_to_the_centre": [{"ligand": "NMe2", "count": 3, "distances_Å": {"Ti–N": 1.912}, "bond_order": 0.94, "relaxed_force_constant_N_per_m": 294, "ligand's_intrinsic_charge_e": -0.37}], "angles_degrees": {"N–Ti–N": [120]}, "centre's_charge_e": {"intrinsic": 1.12, "Bader": 1.73}, "centre's_intrinsic_spin_population": 1.11, "dipole_moment_D": 0.0, "highest_filled_level_eV": -4.65, "orbital_gap_eV": 4.0, "zero_point_energy_kJ_per_mol": 640.9, "entropy_at_298_K_J_per_mol_K": 517, "strongest_harmonic_infrared_bands_[cm⁻¹,km/mol]": [[599, 210], [991, 456], [1292, 172], [2966, 762], [3002, 274]], "atoms_Å": "Ti 0.000 0.000 0.000; C 2.470 1.646 0.042; N 1.031 1.610 0.056; C 0.455 2.928 0.118; H 2.889 0.636 0.031; H 2.859 2.181 -0.837; H 2.869 2.151 0.934; H 0.750 3.463 1.033; H -0.637 2.882 0.096; H 0.770 3.545 -0.736; C -2.789 -0.985 0.243; N -1.807 -0.005 0.630; C -2.342 0.972 1.542; H -2.372 -1.697 -0.473; H -3.659 -0.514 -0.237; H -3.162 -1.555 1.107; H -2.731 0.500 2.455; H -1.574 1.685 1.849; H -3.170 1.542 1.092; C 1.922 -1.640 -1.560; N 0.781 -1.607 -0.683; C 0.298 -2.927 -0.370; H 1.687 -2.147 -2.507; H 2.773 -2.170 -1.108; H 2.254 -0.629 -1.811; H -0.545 -2.882 0.324; H -0.036 -3.466 -1.269; H 1.077 -3.539 0.106"}}, {"species": "dmp", "name": "3-dimethylaminopropyl radical", "formula": "C5H12N", "smiles": "[CH2]CCN(C)C", "spin": "doublet", "⟨S²⟩_in_ωB97M-V": 0.753}], "notes_on_the_results": {"doubts": ["ωB97M-V's reaction energy is 30 kJ/mol below CCSD(T)'s 309 (both electronic), so the main value is unsure."]}, "run_times": ["search over shapes, conformers and spins, with the learned potential OrbMol-v2, 3 runs (18 to 46 atoms): 28 to 677 s each on 4 vCPUs (AMD EPYC).", "PBE0-D3(BJ) relaxations and vibrations, in the DFT code, 2 runs (28 to 46 atoms): 239 to 1,233 s each on 16 vCPUs (AMD EPYC).", "single points in four functionals, with PBE0's charges and bond orders, in the DFT code, 2 runs (28 to 46 atoms): 211 to 532 s each on 16 vCPUs (AMD EPYC).", "PBE0-D3(BJ) relaxations and vibrations, in the DFT code (18 atoms): 72 s on 8 vCPUs (AMD EPYC).", "single points in four functionals, with PBE0's charges and bond orders, in the DFT code (18 atoms): 45 s on 8 vCPUs (AMD EPYC).", "CCSD(T) in a triple-zeta basis, and MP2 in a quadruple-zeta one, in the DFT code, 2 runs (28 to 46 atoms): 116 to 254 s each on one H200.", "CCSD(T) in a triple-zeta basis, and MP2 in a quadruple-zeta one, in the DFT code (18 atoms): 506 s on 16 vCPUs (AMD EPYC).", "PBE0-D3(BJ) single points of the two unrelaxed fragments, in the DFT code (28 atoms): 23 s on 16 vCPUs (AMD EPYC)."]}